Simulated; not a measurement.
{"formula": "MnS2", "space_group": "Pa-3", "property": "relaxed structure and ground state", "method": {"name": "PBE0", "program": "dft", "in_general": "The crystal is relaxed with density functional theory in a plane-wave PAW code, using PBE0, a hybrid functional with a quarter of exact exchange, with spin. DFT starts from a learned potential's guess (PET-MAD or PET-OMat) where that lies near the starting structure, and from the starting structure too where the guess goes far. A few collinear magnetic orders are tried wherever a moment survives, and the relaxation keeps the starting symmetry unless such an order lowers it. All this is at 0 K, for perfectly ordered crystals, without zero-point energy, spin–orbit coupling, a Hubbard U or long-range dispersion forces. Here r²SCAN relaxes each crystal first and searches its magnetic orders. PBE0 then relaxes it again on a coarser k-mesh, and its energy is corrected to the usual mesh by the change that r²SCAN shows between the two. In HSE06, where we tested it, that leaves an error of about 2 meV per atom in an insulator, and up to 20 in a metal. Where both functionals give a crystal no moments and a gap of over 0.15 eV, and r²SCAN shows that the coarser mesh displaces its structure, that is corrected in the same way."}, "values": {"volume_Å3_per_atom": 18.97, "density_g_per_cm3": 3.47, "formation_energy_eV_per_atom": -0.782, "band_gap_eV": 3.07, "least_direct_gap_eV": 3.24, "magnetic_order": "antiferromagnetic", "net_spin_moment_μB_per_formula_unit": 0.0, "largest_atomic_spin_moment_μB": 4.43}, "structure": {"cell": {"a": 6.106}, "sites": [["Mn", "4a", 0, 0, 0], ["S", "8c", 0.4018, 0.4018, 0.4018]], "relaxed_in": "PBE0", "starting_structure": "a measured one from the Crystallography Open Database", "before_relaxation": {"space_group": "Pa-3", "cell": {"a": 6.097}, "sites": [["Mn", "4a", 0, 0, 0], ["S", "8c", 0.4012, 0.4012, 0.4012]]}}, "measured": ["The calculation began from the structure of COD 9008044 (Zeitschrift fur Kristallographie 89 182 1934)."], "notes_on_the_results": {"notes": ["Relaxed MnS₂: space group Pa-3, 12 atoms in the primitive cell, 18.97 Å³ per atom, 3.47 g/cm³", "Neighbours: Mn has 6 S at 2.60 Å [MnS₆ octahedron, angles 87 to 93°]. S has 1 S at 2.08 Å and 3 Mn at 2.60 Å.", "Formation energy: −0.782 eV per atom, from antiferromagnetic δ-Mn (space group Im-3m, not its usual form) and orthorhombic S₈ (space group Fddd).", "Magnetism: antiferromagnetic, with no net moment. Spins are opposed in 2/3 of the Mn–Mn pairs at 4.32 Å and in 1/3 at 6.11 Å. The moments within atomic spheres, whose radii are about 0.4 of each atom's shortest bond and so grow with it, are Mn ±4.43 μB. r²SCAN searched the magnetic orders from seven collinear starts, and its best with opposed spins was then relaxed in PBE0, as were parallel spins. In PBE0 it lies 65 meV per Mn below them. In r²SCAN itself, the best order with opposed spins lies 115 meV per Mn below parallel spins.", "This order shifts atoms by up to 0.02 Å, which is averaged out in the structure above. Before that averaging, Mn has 6 S (2 at 2.58, 3 at 2.60 and 1 at 2.61 Å).", "r²SCAN had relaxed the crystal to 18.51 Å³ per atom.", "Band gap (PBE0): 3.07 eV, indirect. The least direct gap is 3.24 eV. That is in the zone of the magnetic cell, which is twice as large as the crystal's primitive cell and folds its bands. On this structure r²SCAN's gap is 1.22 eV, and its least direct gap is 1.41 eV."]}, "run_times": {"this_calculation": ["The learned potential PET-OMat, first guess at the structure, which DFT may not use (12 atoms): 10 s on 4 vCPUs (Intel Xeon).", "r²SCAN single point, 15 runs (spin-polarised): from 7 s (12 atoms, 32 k-points) to 77 s (24 atoms, 32 k-points, light settings) on 4 vCPUs, summing to 7.4 min.", "r²SCAN single point, 4 runs (spin-polarised): from 14 s (24 atoms, 32 k-points, light settings) to 30 s (24 atoms, 128 k-points) on 16 vCPUs, summing to 90 s.", "r²SCAN relaxation, 3 runs (spin-polarised): from 10 s (12 atoms, 5×5×5 k-mesh, 4 steps) to 67 s (12 atoms, 5×5×5 k-mesh, 5 steps) on 16 vCPUs (AMD EPYC), summing to 2.0 min.", "PBE0 single point, 4 runs (spin-polarised): from 34 s (12 atoms, 32 k-points) to 8.6 min (24 atoms, 16 k-points) on 16 vCPUs, summing to 15 min.", "PBEsol+U single point, 2 runs (spin-polarised): 5 s (12 atoms, 3×3×3 k-mesh) and 9 s (24 atoms, 8 k-points) on 4 vCPUs.", "PBE0 relaxation, 2 runs (spin-polarised, 4 steps): 3.1 min (12 atoms, 32 k-points) and 9.9 min (24 atoms, 16 k-points) on 16 vCPUs.", "r²SCAN single point with band energies, 3 runs (24 atoms, 100 k-points, spin-polarised): from 66 s (bands at 36 k-points) to 67 s (bands at 51 k-points) on 16 vCPUs (AMD EPYC), summing to 3.3 min.", "PBE0 single point with band energies (24 atoms, 18 k-points, bands at 4 k-points, spin-polarised): 4.7 min on 16 vCPUs (AMD EPYC).", "Together these used 11 vCPU-hours."]}}